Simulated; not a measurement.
{"material": "amorphous Tm₂O₃ on monolayer WS₂", "family": "amorphous insulators on monolayer channels", "design": {"channel": "WS2", "host": "Tm", "guest": null, "share": 0.3, "nitrogen": 0}, "what": "one periodic stack of amorphous Tm₂O₃ and monolayer WS₂, with two interfaces", "formula": "Tm44W12H8O70S24", "method": "A stack is periodic, with one perfect trigonal prismatic sheet of 12 formula units between the two faces of a film of the insulator. The film was melted and quenched alone by the learned potential PET-MAD, with every mass set to 25 u, and four hydrogens on each face, which extra anions balance (two H₂O in an oxide). Restraints kept it within 21 Å, the anions apart, and each hydrogen on an anion near its face. That potential, with D3's dispersion, laid the sheet on the film and set the stack's height. Then r²SCAN+rVV10 relaxed its atoms for up to about eight steps at Γ, and r²SCAN at one other k-point lined up the sheet and the film's middle by the potentials at their atoms. The insulator's edges are medians over 6 cells of the glass alone, which PET-MAD quenched and r²SCAN relaxed. They are from PBE0 with 1/ε∞ of exact exchange, in one snapshot of PET-MAD's zero-point and 300 K vibrations. The sheet is cut from the 2H crystal, as r²SCAN+rVV10 relaxes that. Its edges are the free sheet's in HSE06, each moved as spin–orbit coupling moves r²SCAN's. The code is our DFT code, but for the crystal, the spin–orbit shifts and the glass's ε∞, which are VASP's.", "check_against_measurements": {"summary": "This method failed its check, against 20 barriers for holes by photoemission on MoS₂ and WS₂ of one or more layers. A change of insulator was 1.31 eV off (root mean square), where 0.5 was allowed and predicting no change gives 1.28. The values were 1.0 eV off, and the worst, one each of TiO₂ and ZnO, 2.5 eV. Three changes of channel on silica were 0.95 eV off, against 0.57. Six conduction edges by internal photoemission were from 0.4 eV too low to 1.4 eV too high. These figures are from before hydrogen was tethered to the anions in the melt. The channel's gap, which the barrier for electrons subtracts, is unchecked, as are the density, the permittivity and the bonds.", "properties": {}}, "known_limit": "Where our DFT code holds a lanthanide's 4f shell in the core, it uses pslibrary's PAW files with an added f projector. That projector was set by agreement with VASP, so a repeat in VASP isn't wholly independent.", "caveats": ["The barriers rest on the dipoles of the film's faces, which the potential and the assumed amount of hydrogen set, and the standard errors leave that out. The potential feels no long-range field, and nothing keeps a film unpolarised. So a stack's barriers are for the film's middle, between faces whose own can differ by 2 eV. An insulator that is grown on a sheet may meet it quite differently, and its screening of the sheet's gap isn't included.", "A stack has a gap if r²SCAN gives it over 0.3 eV at its one k-point. The others are averaged in, and the mean is unsound if they are the majority.", "The learned potential treated Tm as Lu. DFT has Tm with its 4f shell in the core, so the edges leave out any 4f levels.", "By our own rule, a cell is partly crystallised if its cations' strongest Bragg peak is over half a perfect crystal's. Glassy ones have 0.15 to 0.4 of it, and some lie between.", "The hybrid's gaps of these glasses can miss those of real films by about 2 eV either way. Silica's is 9.9 eV against a measured 8.9 (Afanas'ev and Stesmans, 2000).", "The quick quench leaves defects in some films, such as molecules of water, or silicon with under four anions."], "this_stack": {"electron_barrier_ev": 3.218, "hole_barrier_ev": 0.348, "r2scan_gap_at_one_k_point_ev": 1.212}, "mean_of_all_stacks": {"electron_barrier_ev": 2.866, "hole_barrier_ev": 0.7, "percent_with_a_gap": 100.0}, "partly_crystallised": false, "strongest_bragg_peak_of_the_cations": 0.39, "closest_pair_across_without_hydrogen": {"atoms": "S–O", "angstrom": 2.89}, "hydrogens_on_no_anion": 0, "oxygens_with_two_or_more_hydrogens": 0, "quench_ps": 14.7, "structure_from_learned_potential": {"lattice_angstrom": [[10.97, 0.0, 0.0], [-5.485, 9.5, 0.0], [0.0, 0.0, 23.907]], "sites_fractional": [["W", 0.1724, 0.6921, 0.0613], ["S", 0.8373, 0.3594, 0.9969], ["S", 0.8393, 0.3602, 0.1258], ["W", 0.3378, 0.0243, 0.0603], ["S", 0.0061, 0.6906, 0.9951], ["S", 0.0058, 0.6946, 0.1263], ["W", 0.1719, 0.1916, 0.0591], ["S", 0.8371, 0.858, 0.9937], ["S", 0.8374, 0.8567, 0.1225], ["W", 0.3381, 0.5248, 0.0599], ["S", 0.0054, 0.1938, 0.9947], ["S", 0.0043, 0.1912, 0.1239], ["W", 0.5051, 0.8583, 0.0608], ["S", 0.1713, 0.5255, 0.9951], ["S", 0.173, 0.5248, 0.1265], ["W", 0.5053, 0.3584, 0.0598], ["S", 0.173, 0.0253, 0.9938], ["S", 0.1702, 0.0258, 0.1251], ["W", 0.6692, 0.69, 0.0589], ["S", 0.339, 0.3585, 0.9942], ["S", 0.3387, 0.358, 0.1244], ["W", 0.8384, 0.026, 0.0595], ["S", 0.5038, 0.6918, 0.9942], ["S", 0.5048, 0.6911, 0.125], ["W", 0.6712, 0.1921, 0.0612], ["S", 0.3387, 0.8578, 0.9954], ["S", 0.3398, 0.8596, 0.1264], ["W", 0.8391, 0.5276, 0.061], ["S", 0.5055, 0.1912, 0.9951], ["S", 0.5034, 0.1914, 0.1251], ["W", 0.0066, 0.8584, 0.059], ["S", 0.6722, 0.5245, 0.9945], ["S", 0.6707, 0.5265, 0.1258], ["W", 0.0063, 0.3599, 0.0607], ["S", 0.6722, 0.028, 0.996], ["S", 0.6731, 0.0252, 0.1254], ["Tm", 0.4373, 0.7568, 0.5306], ["Tm", 0.8017, 0.7926, 0.239], ["O", 0.1651, 0.9483, 0.4681], ["Tm", 0.9898, 0.1753, 0.6054], ["O", 0.769, 0.0079, 0.7974], ["O", 0.3847, 0.5179, 0.3115], ["O", 0.7163, 0.3794, 0.5097], ["O", 0.2107, 0.3915, 0.813], ["O", 0.6383, 0.662, 0.8428], ["O", 0.3805, 0.2407, 0.5927], ["O", 0.6508, 0.2519, 0.6598], ["Tm", 0.8742, 0.9763, 0.7257], ["O", 0.2892, 0.6877, 0.2736], ["O", 0.4172, 0.7289, 0.8013], ["Tm", 0.8475, 0.6927, 0.3633], ["O", 0.729, 0.4502, 0.353], ["O", 0.875, 0.8926, 0.4109], ["Tm", 0.8638, 0.338, 0.6871], ["O", 0.6489, 0.9447, 0.4753], ["O", 0.2742, 0.6771, 0.5881], ["Tm", 0.0116, 0.2212, 0.8287], ["Tm", 0.2833, 0.9056, 0.7191], ["O", 0.7083, 0.5593, 0.5975], ["Tm", 0.1852, 0.4627, 0.279], ["O", 0.156, 0.2709, 0.665], ["O", 0.5053, 0.9852, 0.7164], ["Tm", 0.5075, 0.9507, 0.4046], ["O", 0.8732, 0.2369, 0.5593], ["O", 0.5053, 0.745, 0.3905], ["O", 0.9108, 0.8378, 0.8006], ["O", 0.6435, 0.8446, 0.2353], ["Tm", 0.7407, 0.7726, 0.6149], ["O", 0.9171, 0.0102, 0.2445], ["Tm", 0.5203, 0.4311, 0.3188], ["O", 0.376, 0.8865, 0.4854], ["Tm", 0.3392, 0.5327, 0.4098], ["Tm", 0.9037, 0.6796, 0.7471], ["O", 0.5611, 0.9736, 0.3145], ["Tm", 0.0089, 0.2021, 0.3871], ["Tm", 0.1221, 0.0582, 0.2663], ["O", 0.6776, 0.66, 0.306], ["O", 0.0141, 0.615, 0.8044], ["O", 0.8662, 0.2074, 0.3292], ["O", 0.0248, 0.649, 0.529], ["Tm", 0.7874, 0.8869, 0.8625], ["O", 0.2926, 0.8808, 0.3741], ["Tm", 0.2715, 0.3116, 0.7413], ["Tm", 0.8435, 0.402, 0.8166], ["O", 0.016, 0.6471, 0.3807], ["O", 0.0022, 0.5086, 0.2787], ["O", 0.0123, 0.4749, 0.6305], ["O", 0.5941, 0.9042, 0.8816], ["O", 0.17, 0.2773, 0.2369], ["Tm", 0.6131, 0.0322, 0.638], ["Tm", 0.5501, 0.2659, 0.7356], ["Tm", 0.1839, 0.073, 0.6417], ["O", 0.1163, 0.1049, 0.5588], ["Tm", 0.8149, 0.604, 0.5194], ["O", 0.4712, 0.5985, 0.4943], ["Tm", 0.4698, 0.1031, 0.283], ["O", 0.969, 0.3527, 0.7653], ["Tm", 0.0011, 0.9802, 0.4868], ["O", 0.0796, 0.1118, 0.767], ["O", 0.9356, 0.9656, 0.64], ["Tm", 0.5498, 0.9935, 0.805], ["O", 0.8222, 0.8074, 0.5285], ["Tm", 0.1699, 0.755, 0.4464], ["O", 0.4948, 0.4168, 0.7575], ["Tm", 0.1166, 0.9839, 0.8234], ["O", 0.1399, 0.2011, 0.4557], ["O", 0.2946, 0.9473, 0.8051], ["Tm", 0.7547, 0.064, 0.2642], ["O", 0.3377, 0.5299, 0.7166], ["Tm", 0.2803, 0.1411, 0.4056], ["O", 0.7809, 0.4535, 0.7367], ["O", 0.261, 0.9715, 0.2602], ["Tm", 0.1117, 0.7093, 0.6189], ["O", 0.7224, 0.7479, 0.7094], ["O", 0.6348, 0.2135, 0.8052], ["O", 0.1703, 0.3854, 0.5635], ["Tm", 0.2238, 0.5068, 0.6418], ["O", 0.4227, 0.3931, 0.4039], ["Tm", 0.598, 0.3523, 0.4299], ["O", 0.9156, 0.3117, 0.8799], ["Tm", 0.67, 0.7665, 0.4517], ["O", 0.4551, 0.2107, 0.3512], ["O", 0.5583, 0.1075, 0.5626], ["O", 0.8227, 0.1222, 0.6744], ["O", 0.1303, 0.418, 0.3635], ["Tm", 0.9028, 0.4089, 0.3634], ["Tm", 0.5991, 0.3266, 0.5874], ["Tm", 0.189, 0.5704, 0.7776], ["O", 0.6198, 0.1688, 0.4215], ["O", 0.9233, 0.3172, 0.446], ["Tm", 0.3471, 0.0339, 0.5334], ["O", 0.2158, 0.5891, 0.4658], ["O", 0.0577, 0.8227, 0.6926], ["O", 0.1337, 0.1294, 0.3457], ["Tm", 0.0384, 0.4462, 0.5199], ["O", 0.324, 0.1345, 0.7136], ["O", 0.2023, 0.679, 0.7007], ["O", 0.9783, 0.8089, 0.2882], ["Tm", 0.497, 0.7437, 0.2987], ["Tm", 0.2904, 0.3061, 0.5246], ["Tm", 0.1604, 0.7705, 0.3031], ["O", 0.5926, 0.84, 0.6013], ["O", 0.0039, 0.0482, 0.8777], ["O", 0.6663, 0.1873, 0.2344], ["Tm", 0.7226, 0.1667, 0.4952], ["O", 0.2572, 0.9343, 0.6135], ["O", 0.7253, 0.5994, 0.4409], ["Tm", 0.5365, 0.6248, 0.7586], ["O", 0.4658, 0.2944, 0.2467], ["O", 0.4106, 0.2178, 0.4827], ["H", 0.9351, 0.481, 0.2489], ["H", 0.1137, 0.2518, 0.2033], ["H", 0.4412, 0.3096, 0.2099], ["H", 0.6902, 0.2592, 0.2069], ["H", 0.5762, 0.5964, 0.8703], ["H", 0.4457, 0.7386, 0.8403], ["H", 0.547, 0.8887, 0.9169], ["H", 0.9033, 0.3108, 0.9197]]}, "structure_after_r2scan": {"lattice_angstrom": [[10.97, 0.0, 0.0], [-5.485, 9.5, 0.0], [0.0, 0.0, 23.907]], "sites_fractional": [["W", 0.1573, 0.7126, 0.0595], ["S", 0.8225, 0.3808, 0.9944], ["S", 0.8249, 0.3817, 0.1251], ["W", 0.3237, 0.0455, 0.0599], ["S", 0.9912, 0.7125, 0.9931], ["S", 0.9909, 0.7145, 0.1252], ["W", 0.1572, 0.2121, 0.0593], ["S", 0.823, 0.8786, 0.9924], ["S", 0.8225, 0.8774, 0.1223], ["W", 0.3224, 0.5452, 0.0586], ["S", 0.9922, 0.213, 0.9937], ["S", 0.9883, 0.2116, 0.1239], ["W", 0.4903, 0.8789, 0.0591], ["S", 0.1557, 0.5458, 0.9931], ["S", 0.1569, 0.5451, 0.1251], ["W", 0.4901, 0.379, 0.0594], ["S", 0.1591, 0.0468, 0.9933], ["S", 0.156, 0.0454, 0.1253], ["W", 0.6545, 0.7111, 0.058], ["S", 0.3235, 0.3782, 0.9932], ["S", 0.3238, 0.3797, 0.1246], ["W", 0.8231, 0.046, 0.0583], ["S", 0.4876, 0.7112, 0.9929], ["S", 0.4888, 0.7112, 0.1244], ["W", 0.6569, 0.2132, 0.0602], ["S", 0.3234, 0.8795, 0.9937], ["S", 0.3246, 0.8788, 0.1255], ["W", 0.824, 0.548, 0.0595], ["S", 0.4903, 0.2121, 0.994], ["S", 0.49, 0.2123, 0.1252], ["W", 0.9917, 0.8796, 0.0581], ["S", 0.6563, 0.5444, 0.9932], ["S", 0.657, 0.5479, 0.1253], ["W", 0.9903, 0.3796, 0.059], ["S", 0.6571, 0.0496, 0.9943], ["S", 0.6576, 0.0446, 0.1247], ["Tm", 0.4646, 0.7761, 0.533], ["Tm", 0.7971, 0.7844, 0.2379], ["O", 0.1522, 0.9199, 0.4741], ["Tm", 0.0014, 0.1725, 0.6056], ["O", 0.79, 0.0104, 0.7984], ["O", 0.3783, 0.5079, 0.3105], ["O", 0.7136, 0.3662, 0.5089], ["O", 0.2275, 0.3984, 0.816], ["O", 0.6383, 0.6655, 0.8454], ["O", 0.3896, 0.2296, 0.588], ["O", 0.6733, 0.2552, 0.6621], ["Tm", 0.8931, 0.9724, 0.7264], ["O", 0.2828, 0.6765, 0.2741], ["O", 0.4287, 0.7345, 0.802], ["Tm", 0.8459, 0.6793, 0.362], ["O", 0.7268, 0.4431, 0.3504], ["O", 0.8803, 0.8918, 0.4099], ["Tm", 0.8879, 0.3423, 0.6911], ["O", 0.6481, 0.9365, 0.4742], ["O", 0.2939, 0.676, 0.5899], ["Tm", 0.0283, 0.2217, 0.8308], ["Tm", 0.305, 0.912, 0.7164], ["O", 0.7222, 0.5518, 0.5991], ["Tm", 0.1761, 0.4486, 0.28], ["O", 0.1785, 0.2709, 0.6634], ["O", 0.5272, 0.9845, 0.7167], ["Tm", 0.5078, 0.9471, 0.4036], ["O", 0.8694, 0.2191, 0.5608], ["O", 0.5002, 0.7415, 0.3882], ["O", 0.9162, 0.827, 0.8039], ["O", 0.6391, 0.8382, 0.2304], ["Tm", 0.7518, 0.7673, 0.6157], ["O", 0.9144, 0.0052, 0.24], ["Tm", 0.5129, 0.4221, 0.3206], ["O", 0.3761, 0.8791, 0.4835], ["Tm", 0.3364, 0.5267, 0.4089], ["Tm", 0.9365, 0.6838, 0.7499], ["O", 0.5565, 0.9655, 0.3118], ["Tm", 0.0068, 0.1784, 0.3856], ["Tm", 0.1219, 0.0486, 0.2628], ["O", 0.673, 0.6572, 0.3055], ["O", 0.0284, 0.6165, 0.8134], ["O", 0.8714, 0.1989, 0.3246], ["O", 0.028, 0.6294, 0.5288], ["Tm", 0.8069, 0.8885, 0.8623], ["O", 0.287, 0.8939, 0.3739], ["Tm", 0.288, 0.318, 0.7427], ["Tm", 0.8562, 0.4034, 0.8223], ["O", 0.0174, 0.6376, 0.3792], ["O", 0.9965, 0.4985, 0.2794], ["O", 0.0385, 0.4588, 0.629], ["O", 0.62, 0.9199, 0.8855], ["O", 0.1588, 0.2661, 0.2316], ["Tm", 0.6412, 0.04, 0.6395], ["Tm", 0.5722, 0.2772, 0.7379], ["Tm", 0.1932, 0.072, 0.6455], ["O", 0.1275, 0.0964, 0.559], ["Tm", 0.8188, 0.5941, 0.5185], ["O", 0.4788, 0.6107, 0.4951], ["Tm", 0.4612, 0.0938, 0.2842], ["O", 0.9867, 0.3597, 0.7712], ["Tm", 0.9982, 0.9682, 0.4898], ["O", 0.0935, 0.1225, 0.7668], ["O", 0.9455, 0.9594, 0.6385], ["Tm", 0.5614, 0.9947, 0.8061], ["O", 0.8161, 0.7925, 0.5273], ["Tm", 0.1673, 0.7387, 0.4477], ["O", 0.5117, 0.4273, 0.7576], ["Tm", 0.135, 0.9793, 0.8115], ["O", 0.1402, 0.177, 0.4524], ["O", 0.3278, 0.955, 0.804], ["Tm", 0.7486, 0.059, 0.2617], ["O", 0.3436, 0.5359, 0.7167], ["Tm", 0.2653, 0.0884, 0.4028], ["O", 0.8024, 0.4568, 0.7405], ["O", 0.2575, 0.9581, 0.2558], ["Tm", 0.1247, 0.6907, 0.6143], ["O", 0.7358, 0.7479, 0.7092], ["O", 0.6481, 0.2175, 0.8083], ["O", 0.1769, 0.3697, 0.5579], ["Tm", 0.248, 0.4912, 0.6351], ["O", 0.4384, 0.4063, 0.4074], ["Tm", 0.5941, 0.3399, 0.4284], ["O", 0.9135, 0.2945, 0.8851], ["Tm", 0.6696, 0.7564, 0.4483], ["O", 0.451, 0.2034, 0.353], ["O", 0.5586, 0.0926, 0.5645], ["O", 0.8496, 0.1289, 0.6779], ["O", 0.1252, 0.4015, 0.3638], ["Tm", 0.8958, 0.3887, 0.3656], ["Tm", 0.6083, 0.3167, 0.5893], ["Tm", 0.1981, 0.5716, 0.7789], ["O", 0.6408, 0.1697, 0.4153], ["O", 0.9244, 0.2957, 0.4461], ["Tm", 0.3434, 0.0217, 0.5362], ["O", 0.206, 0.5704, 0.4637], ["O", 0.0889, 0.8849, 0.7172], ["O", 0.1392, 0.1175, 0.3421], ["Tm", 0.0395, 0.4278, 0.5177], ["O", 0.3478, 0.1477, 0.7145], ["O", 0.1718, 0.6788, 0.7054], ["O", 0.9758, 0.8025, 0.2855], ["Tm", 0.4939, 0.7347, 0.2967], ["Tm", 0.2946, 0.2878, 0.5176], ["Tm", 0.1548, 0.7599, 0.3027], ["O", 0.6116, 0.8446, 0.6043], ["O", 0.0264, 0.0457, 0.8759], ["O", 0.6584, 0.185, 0.2328], ["Tm", 0.723, 0.1575, 0.4947], ["O", 0.2525, 0.9188, 0.6189], ["O", 0.731, 0.592, 0.4397], ["Tm", 0.5507, 0.6334, 0.7587], ["O", 0.4401, 0.2781, 0.2476], ["O", 0.4034, 0.1867, 0.4755], ["H", 0.9213, 0.4683, 0.2527], ["H", 0.0639, 0.2138, 0.2169], ["H", 0.3933, 0.2958, 0.2173], ["H", 0.6868, 0.2751, 0.2165], ["H", 0.5754, 0.594, 0.8711], ["H", 0.4549, 0.7323, 0.8406], ["H", 0.5538, 0.8725, 0.9151], ["H", 0.8454, 0.2391, 0.913]]}, "definitions": "The barrier for holes is the channel's valence edge less the insulator's, and that for electrons is the insulator's conduction edge less the channel's. By our own rule, the glass's valence edge passes over one filled level for every 20 anions, which in oxides usually puts it 0.2 to 0.7 eV under the highest, and with nitrogen can put it further. Its conduction edge passes over up to as many empty levels that are spread over fewer than ten atoms.", "run_times": ["r²SCAN and HSE06 on the channel in our DFT code, 2 runs (3 to 12 atoms): 22 to 28 s each on 16 vCPUs (AMD EPYC, Intel Xeon).", "melt, quench and vibrations of the glass with PET-MAD, 6 runs (100 atoms): 1,040 to 2,305 s each on 4 vCPUs (AMD EPYC, Intel Xeon).", "r²SCAN relaxation of the glass in our DFT code, 6 runs (100 atoms): 101 to 878 s each on 16 vCPUs (AMD EPYC, Intel Xeon).", "levels of the glass in our DFT code, once with HSE06 and twice with dielectric-dependent PBE0, 6 runs (100 atoms): 205 to 472 s each on 16 vCPUs (AMD EPYC, Intel Xeon).", "melt and quench of the film with PET-MAD, 16 runs (122 atoms): 722 to 2,474 s each on 4 vCPUs (AMD EPYC, Intel Xeon).", "relaxation of the sheet on the film with PET-MAD and D3, 16 runs (158 atoms): 423 to 664 s each on 4 vCPUs (AMD EPYC).", "r²SCAN+rVV10 relaxation of the stack in our DFT code, 16 runs (158 atoms): 76 to 179 s each on 16 vCPUs (AMD EPYC, Intel Xeon)."]}